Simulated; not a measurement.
{"formula": "RhZn3", "space_group": "I4/mmm", "property": "optical response and colour of a metal", "method": {"name": "r²SCAN", "program": "dft", "known_error": "In our tests on 21 metals, its reflectance near 633 nm missed the measured one by 4 percentage points in the median, but by 19 to 28 in copper, TiN and AuAl₂, and in an earlier test by 38 in VN."}, "notes": ["The spectrum is that of independent particles, without local fields or spin–orbit coupling. The free electrons' damping isn't calculated, but taken as 0.1 eV. The transitions between bands are smeared by 0.1 eV, and their lifetimes, which would smooth peaks and dips, are left out.", "A reflectance is a flat surface's at normal incidence, and the colour is that of its mirror reflection in daylight. They and ε are means over polarisations. The film is free-standing and has that mean ε, and the sunlight is AM1.5G. The sphere is far smaller than the wavelength, and a value for a range is a mean over photon energy.", "The lowest plasmon is taken as the first energy at which ε₁ rises through zero with an ε₂ under 2, or under 5 if that zero is sharp. The strongest peak of energy loss can lie far higher. Over 8 eV ε₁ often grazes zero, so the plasmon can be many eV wide, and another zero could have counted. Its energy hasn't been tested against measurement."], "values": {"unscreened_plasma_energy_of_free_electrons_eV": 5.11, "least_unscreened_plasma_energy_over_polarisations_eV": 4.35, "polarisation_of_plasmon_and_onset": "across c", "lowest_plasmon_eV": 15.01, "interband_onset_eV": null, "reflectance_percent": {"450 nm": 39, "550 nm": 50, "633 nm": 54, "650 nm": 55}, "permittivity_at_633_nm": {"ε1": -2.9, "ε2": 15}, "interband_ε2": {"0.5 eV": 58, "0.75 eV": 32, "1 eV": 34, "1.25 eV": 21, "1.5 eV": 17, "2 eV": 14, "3 eV": 11, "5 eV": 8.6}, "plasmonic_quality_−ε1/ε2_at_633_nm": 0.19, "colour_CIELAB": {"L*": 76, "a*": -1, "b*": 11, "C*": 11}, "sunlight_absorbed_by_an_opaque_piece_percent": 40, "daylight_through_a_10_nm_film_percent": 32, "width_of_hyperbolic_range_eV": 0.0, "absorption_of_a_small_sphere_in_water_um2_per_um3": {"400 to 700 nm": 20, "700 to 1350 nm": 5.9}, "mean_interband_ε2_from_800_to_2500_nm": 29}, "structure": {"cell": {"a": 3.735, "c": 15.408}, "sites": [["Rh", "4e", 0, 0, 0.121], ["Zn", "4c", 0, 0.5, 0], ["Zn", "4d", 0, 0.5, 0.25], ["Zn", "4e", 0, 0, 0.3727]], "relaxed_in": "r²SCAN", "starting_structure": "a calculated one from the Alexandria database"}, "ground_state": {"method": "r²SCAN", "program": "dft", "energy_above_hull_meV_per_atom": 0, "magnetic_order": "none"}, "notes_on_the_results": {"notes": ["The free electrons' plasma energy is 5.11 eV (5.5 across c and 4.4 along c). The plasmon is given for light polarised across c, where the crystal conducts best. That polarisation's ε₁ first rises through zero at 2.52 eV, but with an ε₂ of 8.9 that is too damped to count as a plasmon. The lowest zero that is sharp, or has little loss, is the plasmon at 15.01 eV.", "Up to 8 eV, the mean ε₂ of the transitions between bands has a local peak of 17 at 4.0 eV. For light polarised across c, the ε₂ of the transitions between bands is already over 1 at 0.3 eV, the lowest energy that is looked at, so no onset is given. A clear window, in which it stays under 1 just above the plasmon, is looked for only where the plasmon lies under 5 eV.", "At 633 nm, depending on the polarisation, it reflects 53% across c and 56% along c, a contrast of 3 points.", "Between 0.5 and 5 eV, a small sphere of it in water absorbs with its most prominent peak at 2.60 eV, where its cross-section for each volume is 25 μm² per μm³ and ε is 0.81 + 8.5i for the polarisation that absorbs most. By 5 eV that cross-section has risen further, to 59. The sphere's plasmon needs ε₁ near −3.5 and a small ε₂.", "From 2.93 eV to 3.37 eV, ε₁ is negative for one polarisation and positive for another, and that is the widest of several such stretches. But to count as hyperbolic it has to be larger in size than ε₂ in both, and no such range is 0.05 eV wide. Within that stretch it comes nearest at 3.20 eV, where ε is 4.2 + 9.8i across c and −0.85 + 11i along c."]}, "run_times": {"this_property": ["r²SCAN single point with independent-particle optics (8 atoms, 512 k-points, 101 bands, k·p interpolation between the k-points): 62 s on 4 vCPUs (AMD EPYC)."]}}